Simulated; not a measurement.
{"formula": "Fe2MnAl", "space_group": "Immm", "property": "optical response and colour of a metal", "method": {"name": "r²SCAN", "program": "dft", "known_error": "In our tests on 21 metals, its reflectance near 633 nm missed the measured one by 4 percentage points in the median, but by 19 to 28 in copper, TiN and AuAl₂, and in an earlier test by 38 in VN."}, "notes": ["The spectrum is that of independent particles, without local fields or spin–orbit coupling. The free electrons' damping isn't calculated, but taken as 0.1 eV. The transitions between bands are smeared by 0.1 eV, and their lifetimes, which would smooth peaks and dips, are left out.", "A reflectance is a flat surface's at normal incidence, and the colour is that of its mirror reflection in daylight. They and ε are means over polarisations. The film is free-standing and has that mean ε, and the sunlight is AM1.5G. The sphere is far smaller than the wavelength, and a value for a range is a mean over photon energy.", "These are the figures of the magnetic order that is given, and can change much with that order. The plasma energy and colour can be far off if the moments are false. Its magnetic order, with its orbitals, has less symmetry than the structure, and so adds to any difference between polarisations. Domains, or warmth, would average that part out.", "The lowest plasmon is taken as the first energy at which ε₁ rises through zero with an ε₂ under 2, or under 5 if that zero is sharp. The strongest peak of energy loss can lie far higher. Over 8 eV ε₁ often grazes zero, so the plasmon can be many eV wide, and another zero could have counted. Its energy hasn't been tested against measurement.", "The remaining notes are on the crystal's structure and ground state.", "r²SCAN puts the magnetic metals Cr, Fe and Co too low in energy beside many of their compounds, so one that has been made can seem unstable, most of all where that element is among its competing phases.", "r²SCAN can give a metal moments that are too large, or that the real one lacks, and can choose the wrong order."], "caution": "The crystal's structure or ground state is in some doubt; see the notes after the results.", "structure": {"cell": {"a": 3.276, "b": 3.941, "c": 7.814}, "sites": [["Fe", "4i", 0, 0, 0.2459], ["Mn", "2b", 0, 0.5, 0.5], ["Al", "2d", 0.5, 0, 0.5]], "relaxed_in": "r²SCAN", "starting_structure": "a calculated one from the Alexandria database"}, "values": {"unscreened_plasma_energy_of_free_electrons_eV": 2.32, "least_unscreened_plasma_energy_over_polarisations_eV": 1.43, "polarisation_of_plasmon_and_onset": "along b", "lowest_plasmon_eV": 17.73, "interband_onset_eV": null, "reflectance_percent": {"450 nm": 54, "550 nm": 57, "633 nm": 60, "650 nm": 60}, "permittivity_at_633_nm": {"ε1": -1.1, "ε2": 28}, "interband_ε2": {"0.5 eV": 62, "0.75 eV": 57, "1 eV": 47, "1.25 eV": 32, "1.5 eV": 29, "2 eV": 27, "3 eV": 15, "5 eV": 7.3}, "plasmonic_quality_−ε1/ε2_at_633_nm": 0.04, "colour_CIELAB": {"L*": 80, "a*": 1, "b*": 3, "C*": 3}, "sunlight_absorbed_by_an_opaque_piece_percent": 41, "daylight_through_a_10_nm_film_percent": 19, "width_of_hyperbolic_range_eV": 0.0, "absorption_of_a_small_sphere_in_water_um2_per_um3": {"400 to 700 nm": 13, "700 to 1350 nm": 4.2}, "mean_interband_ε2_from_800_to_2500_nm": 45}, "ground_state": {"method": "r²SCAN", "program": "dft", "energy_above_hull_meV_per_atom": 75, "magnetic_order": "antiferromagnetic", "kind_of_order_is_decided_in_this_method": false}, "notes_on_the_results": {"notes": ["The free electrons' plasma energy is 2.32 eV (2.1 along a, 3.1 along b and 1.4 along c). The plasmon is given for light polarised along b, where the crystal conducts best. That polarisation's ε₁ first rises through zero at 0.39 eV, but with an ε₂ of 55 that is too damped to count as a plasmon. The lowest zero that is sharp, or has little loss, is the plasmon at 17.73 eV.", "Up to 8 eV, the mean ε₂ of the transitions between bands has a local peak of 66 at 0.6 eV. For light polarised along b, the ε₂ of the transitions between bands is already over 1 at 0.3 eV, the lowest energy that is looked at, so no onset is given. A clear window, in which it stays under 1 just above the plasmon, is looked for only where the plasmon lies under 5 eV.", "At 633 nm, by axis, ε is −4.9 + 33i along a, −2.1 + 22i along b and 3.8 + 30i along c. Depending on the polarisation, it reflects 64% along a, 57% along b and 58% along c, a contrast of 7 points.", "The absorption of a small sphere of it in water has no strong, clear peak between 0.5 and 5 eV, but rises to 66 μm² per μm³ by 5 eV. The sphere's plasmon needs ε₁ near −3.5 and a small ε₂.", "From 0.88 eV to 1.39 eV, ε₁ is negative for one polarisation and positive for another, and that is the widest of several such stretches. But to count as hyperbolic it has to be larger in size than ε₂ in both, and no such range is 0.05 eV wide. Within that stretch it comes nearest at 1.12 eV, where ε is 11 + 39i along a, −1.5 + 38i along b and −5.8 + 38i along c.", "The remaining notes are on the crystal's structure and ground state.", "Another structure of this formula, one from the Materials Project in space group F-43m, lies 61 meV per atom below the crystal.", "The magnetic order is undecided, since the lowest states are too close to rank with confidence.", "Against the structure on which the magnetic orders were first compared, the lowest one's relaxation strains the crystal by up to 3.4%."]}, "run_times": {"this_property": ["r²SCAN single point with independent-particle optics (8 atoms, 2,160 k-points, 1,080-point k-mesh for the optics, 114 bands, k·p interpolation between the k-points, spin-polarised): 2.6 min on 16 vCPUs (Intel Xeon)."]}}